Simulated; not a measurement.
{"formula": "AgCoRhF6", "space_group": "P312", "property": "refractive index and optical absorption", "method": {"name": "r²SCAN+U by independent particles, moved to HSE06's gap, without excitons, local fields, phonons or spin–orbit coupling", "program": "dft", "known_error": "We have no test on magnets, and in our tests on 54 other crystals with direct gaps over 1.2 eV, it missed the refractive index measured below the gap by 3% on average."}, "notes": ["In a magnet one shift for all transitions is crude, and those within an ion's own shell, which colour many such crystals, are missing.", "The onsets share the error of HSE06's gap. In our tests on 44 magnetic insulators of 3d metals, HSE06 missed the measured gap, mostly an edge of absorption, by 0.7 eV on average, and was usually too wide.", "The remaining notes are on the crystal's structure and ground state.", "In our tests on five chlorides and bromides, the gap in r²SCAN with a U was up to 1.5 eV too narrow. We have tested no fluoride, whose gap may be several eV too narrow.", "r²SCAN+U can choose the wrong magnetic order, or give one to a crystal that really has none."], "caution": "The crystal's structure or ground state is in some doubt; see the notes after the results.", "structure": {"cell": {"a": 5.348, "c": 5.122}, "sites": [["Ag", "1a", 0, 0, 0], ["Co", "1d", "1/3", "2/3", 0.5], ["Rh", "1f", "2/3", "1/3", 0.5], ["F", "6l", 0.3605, 0.0088, 0.7062]], "relaxed_in": "r²SCAN+U (U = 2.3 eV on Co)", "starting_structure": "a calculated one from the Alexandria database"}, "values": {"refractive_index_at_long_wavelengths": 1.7, "electronic_permittivity": 2.88, "refractive_index_at_589_nm": 1.74, "refractive_index_at_589_nm_by_polarisation": {"across c": 1.75, "along c": 1.72}, "birefringence_at_long_wavelengths": 0.033, "birefringence_at_589_nm": 0.03, "abbe_number": 19, "onset_of_direct_absorption_at_1_per_μm_eV": 3.76, "onset_above_band_gap_eV": 0.01, "onset_of_direct_absorption_at_10_per_μm_eV": 3.9, "direct_absorption_at_589_nm_per_μm": 0, "efficiency_of_an_ideal_solar_cell_0.5_μm_thick_by_direct_absorption_percent": 0.4}, "ground_state": {"method": "r²SCAN+U", "program": "dft", "energy_above_hull_meV_per_atom": 24, "magnetic_order": "ferromagnetic", "kind_of_order_is_decided_in_this_method": false}, "notes_on_the_results": {"notes": ["Every transition is moved up by 1.54 eV, which makes the least direct gap 3.75 eV, as in HSE06. That is also its band gap.", "The transition across r²SCAN+U's least direct gap, at L, is weak: its Kane energy 2|p|²/m is 0.09 eV, as a mean over polarisations (0.13 across c and 0.00 along c). No transition at that point up to 3.0 eV higher has a mean Kane energy of 1 eV.", "The polarisations' onsets lie close together: their spread, from where one reaches 1 per μm to where all do, is 0.06 eV.", "Up to 11 eV, the mean ε₂, smoothed, has peaks of 2.9 at 4.1 eV, 1.3 at 4.7 eV, 0.87 at 6.1 eV and 4.5 at 8.4 eV.", "The remaining notes are on the crystal's structure and ground state.", "The magnetic order is undecided, since the lowest states are too close to rank with confidence."]}, "run_times": {"this_property": ["HSE06 single point with band energies (9 atoms, 4×4×4 k-mesh, bands at 2 k-points, spin-polarised): 47 s on 16 vCPUs (AMD EPYC).", "r²SCAN+U single point with independent-particle optics, 2 runs (9 atoms, 384 k-points, spin-polarised): 89 s (1 k-point for the optics, 24 empty bands) and 13 min (38 empty bands) on 4 vCPUs (AMD EPYC).", "Together these used 69 vCPU-minutes."]}}